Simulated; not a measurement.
{"formula": "BaCrSe2F", "space_group": "P2_1/m", "property": "magnetocrystalline anisotropy and orbital moments", "method": {"name": "r²SCAN with spin–orbit coupling, in the projected form, by second variation", "program": "dft", "known_error": "On insulators with first-row d³ or high-spin d⁵ ions in our tests, it missed the measured anisotropy by up to 0.35 meV per magnetic atom. On eight of those in the DFT code, second variation missed by up to 0.13 meV, which was half of that crystal's measured value, and gave the wrong sign for one with a tiny anisotropy. r²SCAN has no unique form for spins that can tilt. On 60 random magnets with small cells, in the DFT code but with older PAW data and coarser k-meshes, the spin–orbit part in its multicollinear form, which we trust less, differed from the projected form's by a median of 21%, and had the other sign for 6. In the projected form, second variation came within 10% of self-consistent runs for 56 of the 58 of those that had both."}, "notes": ["These values belong to the calculated collinear order, which may well not be the real one, and another order would have others.", "The anisotropy is for 0 K, and includes the dipolar energy. We haven't tested the orbital moments against measurements.", "An element's sites are numbered as they come in the structure.", "The remaining notes are on the crystal's structure and ground state.", "r²SCAN can choose the wrong magnetic order, or give one to a crystal that really has none."], "caution": "Some of these results are doubtful; see the notes after them.", "values": {"anisotropy_constant_MJ_per_m3": 0.019, "anisotropy_energy_meV_per_magnetic_atom": 0.014, "easy_axis": "[0.30 0 1]", "hard_axis": "[1 0 0.03]", "direction_is_clear_of_the_known_error": false, "spin_magnetisation_T": 0.3, "orbital_moments_μB": {"spins along [0.30 0 1]": {"Cr": -0.006, "Se1": 0.004, "Se2": 0.005}, "spins along b": {"Cr": -0.006, "Se1": 0.004, "Se2": 0.005}}}, "structure": {"cell": {"a": 7.198, "b": 3.954, "c": 8.444, "beta": 106.55}, "sites": [["Ba", "2e", 0.1856, 0.25, 0.3118], ["Cr", "2e", 0.3298, 0.25, 0.8355], ["Se", "2e", 0.6629, 0.25, 0.3621], ["Se", "2e", 0.6896, 0.25, 0.9678], ["F", "2e", 0.0448, 0.25, 0.7544]], "relaxed_in": "r²SCAN", "starting_structure": "a calculated one from the Alexandria database"}, "ground_state": {"method": "r²SCAN", "program": "dft", "energy_above_hull_meV_per_atom": 31, "magnetic_order": "ferromagnetic", "kind_of_order_is_decided_in_this_method": false}, "notes_on_the_results": {"notes": ["Spin–orbit coupling is added to the collinear state by second variation. In r²SCAN the spin moments within atomic spheres are Cr 2.55, Se1 −0.06, Se2 −0.10 μB. Without spin–orbit coupling, and on a rough k-mesh, the gap is about 1.4 eV.", "The easiest direction comes out as [0.30 0 1]. Spins along b cost 0.0139 meV per magnetic atom more, and along [1 0 0.03], the hardest, 0.0425. The barrier between the first two is K = 0.0194 MJ/m³, to within about 0.0001 from the k-points and their smearing. K is less than semilocal functionals usually miss by in an insulator, so which direction is easier isn't settled.", "In meV per magnetic atom, the energy along b less that along [0.30 0 1] is made of +0.0295 from spin–orbit coupling in second variation and −0.0156 from the dipolar fields between the atoms (without a sample's shape). Half the change in each element's spin–orbit energy is Ba −0.0036, Cr +0.0398, Se −0.0052, F −0.0005. That splits what two elements cause together equally between them, and would add up to the first part if second order were exact.", "Orbital moments are means over a site's atoms, projected on orthogonalised (Löwdin) atomic orbitals, in second variation, and positive where parallel to the atom's spin.", "The anisotropy field 2|K|/M would be 0.160 T and the hardness 0.51, but no field, magnetic hardness or energy product is given as a value, since K's sign isn't settled.", "The dipolar part is summed over the spin density of the run without spin–orbit coupling. It leaves out each atom's field on itself, taking an atom to be all the points that lie nearest to it. With touching spheres as the atoms, it would be −0.0141 meV per magnetic atom, in place of −0.0156.", "In its projected form, r²SCAN sees the spin density only along the direction that is being tested, so a tilt of the spins away from that direction has no exchange field.", "The finest k-mesh has 400 points, with a smearing of 0.05 eV. The directions are compared by their free energies at that smearing. The PAW data and the cutoff, of 627 eV, are the defaults of the DFT code.", "The remaining notes are on the crystal's structure and ground state.", "The magnetic order is undecided, since the lowest states are too close to rank with confidence.", "The gap depends on the order: in r²SCAN and on the same k-points, another state, with opposed spins and no net moment, has a gap that is 0.06 eV wider.", "Without a U, the gap in r²SCAN of a compound with moments on an open d shell can be several times too narrow."]}, "run_times": {"this_property": ["r²SCAN single point (10 atoms, 50 k-points, spin-polarised): 40 s on 4 vCPUs (Intel Xeon).", "NumPy and SciPy, dipolar sum over the spin density: 14 s on 4 vCPUs (Intel Xeon).", "r²SCAN single point with force-theorem magnetic anisotropy, continued from the converged state, 2 runs (10 atoms, 50 k-points, spin-polarised): 1.7 min and 5.3 min (400-point k-mesh for the non-self-consistent bands) on 4 vCPUs (Intel Xeon).", "Together these used 32 vCPU-minutes."]}}